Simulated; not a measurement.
{"series": "dissociative adsorption, as the site changes (reaction: Ge₂H₆(g) → Ge₂H₅* + H*; crystal: Ge; face: (001)-2×1; cover of the other sites: none; site's atoms: Ge and Sn)", "what_changes": "the site", "about": "These values are gathered from the members' own records, and the series may have further members that aren't given here. A pair of members is compared in the methods that have both. The methods disagree on it if two put it in opposite orders, each by more than any stated margin, and it's otherwise too close to tell if one is within that margin. Signs are counted likewise. A percentage is null where the mean size is within the margin. Agreement between methods doesn't show that they're right.", "quantities": [{"quantity": "the adsorption energy, in eV", "methods_and_checks": ["Plane-wave PAW DFT on slabs in the DFT code, with no zero-point terms. A learned potential proposed the structures, r²SCAN+rVV10 converged them, and any other method is a single point on those. This sort of step missed our check against measurements. Against 3 measured activation energies of hydrides' and HCl's sticking on Si(001) and Ge(001), with zero-point terms added and the lowest of our mechanisms for each, r²SCAN+rVV10 was off by 0.33 eV on average (98% of their mean size), and too low in each. On the same structures the error was 0.26 eV (77%) in HSE06-D3(BJ), 0.21 eV (62%) in rev-vdW-DF2, 0.19 eV (57%) in RPBE. An apparent activation energy of sticking is only a rough measure of the saddle's energy from the gas. RPBE has no dispersion term, so can put a state that dispersion binds, as it does a large adsorbed molecule, far too high. The methods' agreement is therefore also counted without it."], "members": [{"member": "at neighbouring atoms of two dimers in one row (bare Ge and bare Sn)", "note": "Its own record lists a doubt.", "r²SCAN+rVV10": -0.59, "HSE06-D3(BJ)": -0.78, "rev-vdW-DF2": -0.49, "RPBE": 0.21}, {"member": "at the two atoms of one dimer (bare Ge and bare Sn)", "note": "Its own record lists a doubt. Its reaction energy is for the product in which Ge₂H₅ goes to the Sn atom and H to the Ge atom, and its other values are for a path on which Ge₂H₅ goes to the Ge atom and H to the Sn atom.", "r²SCAN+rVV10": -0.6, "HSE06-D3(BJ)": -0.75, "rev-vdW-DF2": -0.5, "RPBE": 0.13}], "agreement": {"margin": 0.03, "all methods but RPBE": {"on_each_member's_sign": {"agree": 2, "disagree": 0}, "on_each_pair's_order": {"agree": 0, "disagree": 0, "too_close_to_tell": 1}}, "all methods": {"on_each_member's_sign": {"agree": 0, "disagree": 2}, "on_each_pair's_order": {"agree": 0, "disagree": 0, "too_close_to_tell": 1}}, "HSE06-D3(BJ) against r²SCAN+rVV10": {"on_each_member's_sign": {"agree": 2, "disagree": 0}, "on_each_pair's_order": {"agree": 0, "disagree": 0, "too_close_to_tell": 1}, "mean_difference": -0.17, "mean_absolute_difference_as_percent_of_the_mean_size": 28.6, "mean_absolute_difference_in_changes_between_members_as_percent_of_their_mean_size": null}, "rev-vdW-DF2 against r²SCAN+rVV10": {"on_each_member's_sign": {"agree": 2, "disagree": 0}, "on_each_pair's_order": {"agree": 0, "disagree": 0, "too_close_to_tell": 1}, "mean_difference": 0.1, "mean_absolute_difference_as_percent_of_the_mean_size": 16.8, "mean_absolute_difference_in_changes_between_members_as_percent_of_their_mean_size": null}, "RPBE against r²SCAN+rVV10": {"on_each_member's_sign": {"agree": 0, "disagree": 2}, "on_each_pair's_order": {"agree": 0, "disagree": 0, "too_close_to_tell": 1}, "mean_difference": 0.765, "mean_absolute_difference_as_percent_of_the_mean_size": 128.6, "mean_absolute_difference_in_changes_between_members_as_percent_of_their_mean_size": null}}}, {"quantity": "the reaction energy, in eV", "methods_and_checks": ["Plane-wave PAW DFT on slabs in the DFT code, with no zero-point terms. A learned potential proposed the structures, r²SCAN+rVV10 converged them, and any other method is a single point on those. This sort of step missed our check against measurements. Against 3 measured activation energies of hydrides' and HCl's sticking on Si(001) and Ge(001), with zero-point terms added and the lowest of our mechanisms for each, r²SCAN+rVV10 was off by 0.33 eV on average (98% of their mean size), and too low in each. On the same structures the error was 0.26 eV (77%) in HSE06-D3(BJ), 0.21 eV (62%) in rev-vdW-DF2, 0.19 eV (57%) in RPBE. An apparent activation energy of sticking is only a rough measure of the saddle's energy from the gas. RPBE has no dispersion term, so can put a state that dispersion binds, as it does a large adsorbed molecule, far too high. The methods' agreement is therefore also counted without it."], "members": [{"member": "at neighbouring atoms of two dimers in one row (bare Ge and bare Sn)", "note": "Its own record lists a doubt.", "r²SCAN+rVV10": -1.49, "HSE06-D3(BJ)": -1.6, "rev-vdW-DF2": -1.15, "RPBE": -0.47}, {"member": "at the two atoms of one dimer (bare Ge and bare Sn)", "note": "Its own record lists a doubt. Its reaction energy is for the product in which Ge₂H₅ goes to the Sn atom and H to the Ge atom, and its other values are for a path on which Ge₂H₅ goes to the Ge atom and H to the Sn atom.", "r²SCAN+rVV10": -1.73, "HSE06-D3(BJ)": -1.87, "rev-vdW-DF2": -1.32, "RPBE": -0.65}], "agreement": {"margin": 0.03, "all methods but RPBE": {"on_each_member's_sign": {"agree": 2, "disagree": 0}, "on_each_pair's_order": {"agree": 1, "disagree": 0}}, "all methods": {"on_each_member's_sign": {"agree": 2, "disagree": 0}, "on_each_pair's_order": {"agree": 1, "disagree": 0}}, "HSE06-D3(BJ) against r²SCAN+rVV10": {"on_each_member's_sign": {"agree": 2, "disagree": 0}, "on_each_pair's_order": {"agree": 1, "disagree": 0}, "mean_difference": -0.125, "mean_absolute_difference_as_percent_of_the_mean_size": 7.8, "mean_absolute_difference_in_changes_between_members_as_percent_of_their_mean_size": 12.5}, "rev-vdW-DF2 against r²SCAN+rVV10": {"on_each_member's_sign": {"agree": 2, "disagree": 0}, "on_each_pair's_order": {"agree": 1, "disagree": 0}, "mean_difference": 0.375, "mean_absolute_difference_as_percent_of_the_mean_size": 23.3, "mean_absolute_difference_in_changes_between_members_as_percent_of_their_mean_size": 29.2}, "RPBE against r²SCAN+rVV10": {"on_each_member's_sign": {"agree": 2, "disagree": 0}, "on_each_pair's_order": {"agree": 1, "disagree": 0}, "mean_difference": 1.05, "mean_absolute_difference_as_percent_of_the_mean_size": 65.2, "mean_absolute_difference_in_changes_between_members_as_percent_of_their_mean_size": 25.0}}}]}